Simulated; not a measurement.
{"formula": "AgBr", "space_group": "Fm-3m", "property": "the optical frequencies, with the atoms that move in each", "method": {"name": "lattice dynamics at Γ, starting from the crystal as relaxed in HSE06", "program": "our DFT code", "run_in": "HSE06", "as_run": ["Our DFT code calculated the vibrations at Γ by perturbation theory in HSE06, for the relaxed crystal."], "in_general": "The harmonic frequencies at the zone centre of the primitive cell are calculated in the ground state's own method and magnetic order, for a metal or an insulator. They leave out the longitudinal shift, anharmonicity and the rest of the zone, so they can't show that a crystal is stable. Against 15 or more crystals' measurements, r²SCAN's and HSE06's highest frequency was typically 2 or 3% off, more if soft. Our DFT code gives the force constants, or VASP the forces on displaced atoms, from which our own scripts take them. The scripts impose the crystal's symmetry and the acoustic sum rule, and find the modes."}, "notes": ["Our DFT code calculated the vibrations at Γ by perturbation theory in HSE06, for the relaxed crystal."], "values": {"lowest_optical_vibration_at_Γ_in_cm⁻¹": 67, "highest_vibration_at_Γ_without_the_longitudinal_shift_in_cm⁻¹": 67}, "structure": {"cell": {"a": 5.836}, "sites": [["Ag", "4a", 0, 0, 0], ["Br", "4b", 0.5, 0.5, 0.5]], "relaxed_in": "HSE06", "starting_structure": "a measured one from the Crystallography Open Database"}, "notes_on_the_results": {"notes": ["Optical vibrations at Γ in cm⁻¹: 67 (×3). Its kinetic energy is 57% Br and 43% Ag. In a polar crystal these are the transverse frequencies.", "Each element's frequency in cm⁻¹, if one of its atoms moved in every primitive cell, all in step, with the other atoms held, as a root mean square over sites and directions: Ag 43 and Br 50. The root mean square of all the frequencies at Γ, with the three acoustic ones as zero, is 47 cm⁻¹."]}, "run_times": {"this_calculation": ["Our DFT code, HSE06 DFPT Γ-point phonons with their ground state (2 atoms, 6×6×6 k-mesh): 33 s on 16 vCPUs (Intel Xeon)."]}}